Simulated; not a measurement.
{"formula": "Co3Si", "space_group": "P6_3/mmc", "property": "phonon spectrum", "method": {"name": "harmonic phonons by finite displacements in r²SCAN", "program": "The DFT code for the forces and phonopy 4.13 for the interpolation, with our own scripts for the force constants and sums", "known_error": "Our tests against measurement had no spectrum whose electrons changed their state."}, "notes": ["The remaining notes are on the crystal's structure and ground state.", "A real form can lie above another if it is made at high pressure or temperature. DFT can also misrank two forms, as r²SCAN puts rutile above anatase, and hcp Co above bcc.", "r²SCAN puts the magnetic metals Cr, Fe and Co too low in energy beside many of their compounds, so one that has been made can seem unstable, most of all where that element is among its competing phases.", "r²SCAN can give a metal moments that are too large, or that the real one lacks, and can choose the wrong order."], "caution": "Some of these results are doubtful; see the notes after them.", "structure": {"cell": {"a": 4.908, "c": 4.06}, "sites": [["Co", "6h", 0.8311, 0.6622, 0.25], ["Si", "2c", "1/3", "2/3", 0.25]], "relaxed_in": "r²SCAN", "starting_structure": "a calculated one from the Materials Project"}, "values": {"has_imaginary_modes": null, "highest_frequency_cm-1": null, "mean_frequency_cm-1": null, "zero_point_energy_meV_per_atom": null, "vibrational_entropy_J_per_K_mol_atoms": null, "isochoric_heat_capacity_J_per_K_mol_atoms": null}, "ground_state": {"method": "r²SCAN", "program": "dft", "energy_above_hull_meV_per_atom": 96, "magnetic_order": "ferromagnetic"}, "notes_on_the_results": {"notes": ["The spectrum isn't settled, since shifts of the atoms by about 0.003 Å changed the energy or the moments by more than harmonic forces allow.", "So the following numbers, which the forces give all the same, don't count as values. They may be far off, and show neither that the crystal is stable nor that it would distort. They were found by frozen waves at 4 distinct wavevectors, interpolated by phonopy from a superlattice that is at least 8 Å across. The lowest mode is 1157i cm⁻¹ at Γ.", "At Γ the optical modes are at 1157i, 63, 122 (×2), 155, 184 (×2), 185 (×2), 201, 210 (×2), 256 (×2), 311 (×2), 314, 331, 337 (×2) and 375 cm⁻¹. The whole spectrum's top is 514 cm⁻¹.", "On the zone's boundary, where a wave doubles the cell, the lowest mode at each point is 67 cm⁻¹ at M, 99 cm⁻¹ at A and 128 cm⁻¹ at L.", "With every imaginary mode, which is 3.1% of all, taken as a real one of the same size, the sums over the zone give a mean frequency of 235 cm⁻¹, a zero-point energy of 43.7 meV per atom, and at 298 K an entropy of 25.6 and a heat capacity of 22.2 J/(K·mol of atoms).", "The remaining notes are on the crystal's structure and ground state.", "The crystal lies 96 meV per atom above another structure of this formula, one built by analogy with a form of Fe₃Si, in space group Fm-3m."]}, "run_times": {"this_property": ["r²SCAN single point (8 atoms, 1,200 k-points, spin-polarised): 29 s on 4 vCPUs (AMD EPYC).", "r²SCAN single point, 14 runs (spin-polarised): from 70 s (8 atoms, 1,200 k-points) to 4.4 min (16 atoms, 600 k-points) on 16 vCPUs (AMD EPYC), summing to 40 min.", "phonopy, phonon spectrum and thermal properties from given force constants (8 atoms): 1 s on 4 vCPUs (AMD EPYC).", "Together these used 11 vCPU-hours."]}}